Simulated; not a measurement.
{"formula": "Fe(NH3)2C2O4", "space_group": "C2/c", "property": "band gap", "method": {"name": "HSE06, without phonons or spin–orbit coupling", "program": "dft", "known_error": "In our tests on 44 magnetic insulators of 3d metals, HSE06 missed the measured gap, mostly an edge of absorption, by 0.7 eV on average, and was usually too wide."}, "notes": ["Excitations within a partly filled d shell can absorb light far below this gap.", "Coordinates of k are in the reciprocal axes of the conventional cell.", "The remaining notes are on the crystal's structure and ground state.", "r²SCAN+U+rVV10 can choose the wrong magnetic order, or give one to a crystal that really has none."], "structure": {"cell": {"a": 13.175, "b": 6.731, "c": 8.809, "beta": 128.27}, "sites": [["Fe", "4e", 0, 0.2615, 0.25], ["C", "8f", 0.0587, 0.056, 0.5881], ["O", "8f", 0.095, 0.2095, 0.5518], ["O", "8f", 0.1094, -0.0134, 0.7527], ["N", "8f", 0.1504, 0.4624, 0.3243], ["H", "8f", 0.129, 0.4208, 0.7349], ["H", "8f", 0.2021, 0.4828, 0.9614], ["H", "8f", 0.2157, 0.3776, 0.327]], "relaxed_in": "r²SCAN+U+rVV10 (U = 2.5 eV on Fe)", "starting_structure": "a measured one from the Crystallography Open Database"}, "values": {"band_gap_eV": 2.71, "gap_type": "direct", "valence_top_at": "zone-boundary point k = (0.5, 0.5, 0)", "conduction_bottom_at": "zone-boundary point k = (0.5, 0.5, 0)", "least_direct_gap_eV": 2.71, "sizes_of_the_largest_moments_within_atomic_spheres_μB": {"Fe": 3.51}}, "ground_state": {"method": "r²SCAN+U+rVV10", "program": "dft", "energy_above_hull_meV_per_atom": 54, "band_gap_eV": 2.0, "magnetic_order": "antiferromagnetic"}, "notes_on_the_results": {"notes": ["The valence bands are as high at the zone-boundary point k = (0, 0, 0.5), to within 0.01 eV."]}, "run_times": {"this_property": ["HSE06 single point with band energies (30 atoms, 3×3×3 k-mesh, bands at 5 k-points, spin-polarised): 85 s on 16 vCPUs (AMD EPYC)."]}}